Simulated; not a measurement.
{"formula": "Y5Pd2Al", "space_group": "I4/mcm", "property": "Bader charges", "method": {"name": "r²SCAN, with Bader's analysis of an all-electron density by linearised augmented plane waves (LAPW), on the structure that was relaxed by PAW", "program": "The DFT code, after a first analysis in the DFT code", "known_error": "LAPW is used since a first analysis by PAW showed a very flat density between the atoms. There a small change of the density can create, remove or multiply the electrons outside the atoms, and the DFT code warns that even a small error or strain can change an atom's charge by over 1 e. We give no figure for LAPW's own error, and these values are for one functional, one volume and one k-mesh, and for its default basis. A larger basis can still change or remove a faint maximum."}, "notes": ["Sites are numbered by element in the order of the structure's list, and are given only where an element's atoms differ by 0.05 e or more.", "A Bader charge is not an oxidation state: in a salt it's usually smaller, and in an alloy it also counts how the atoms share the space.", "Our own script averages the atoms' charges, and gives any maximum of the density on a bond between two like atoms of a non-metal or metalloid to those atoms.", "Electrons between the atoms, as in an electride, count as an atom's unless the density has a maximum there."], "caution": "The crystal's structure or ground state is in some doubt; see the notes after the results.", "values": {"mean_charges_e": {"Y": 1.38, "Pd": -2.14, "Al": -2.5}, "charges_of_unlike_sites_e": {"Y1": 1.43, "Y2": 1.36}, "mean_basin_volumes_Å3": {"Y": 19.4, "Pd": 31.8, "Al": 42.5}, "electrons_outside_the_atoms_per_formula_unit": 0.1}, "structure": {"cell": {"a": 7.766, "c": 13.531}, "sites": [["Y", "4c", 0, 0, 0], ["Y", "16l", 0.161, 0.661, 0.1428], ["Pd", "8h", 0.3676, 0.8676, 0], ["Al", "4a", 0, 0, 0.25]], "relaxed_in": "r²SCAN", "starting_structure": "a calculated one from the Alexandria database"}, "ground_state": {"method": "r²SCAN", "program": "dft", "energy_above_hull_meV_per_atom": 21, "magnetic_order": "ferromagnetic"}, "notes_on_the_results": {"notes": ["The density has maxima away from the nuclei, whose 0.10 electrons per formula unit belong to no atom.", "Those maxima are faint: on the way to a nearby nucleus the density falls by at most 0.6%. The charges of a formula unit's atoms add up to the electrons outside the atoms, and so depend on them too.", "No other run in this record confirms LAPW's figures.", "The LAPW run was spin-polarised, and its cell of 16 atoms ended with an absolute magnetisation of 1.67 μB, for the first analysis's 1.66. Its warning lost_moment compares with the moments that it began with.", "The remaining notes are on the crystal's structure and ground state.", "DFT often gives a metal weak moments that the real one lacks, so this one's may not be real."]}, "run_times": {"this_property": ["r²SCAN single point with Bader charges (16 atoms, 245 k-points, spin-polarised): 35 s on 16 vCPUs (AMD EPYC).", "r²SCAN all-electron LAPW single point with Bader charges (16 atoms, 245 k-points, spin-polarised): 15 min on 4 vCPUs (Intel Xeon).", "Together these used 70 vCPU-minutes."]}}